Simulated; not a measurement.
{"formula": "Tb2RuGe2", "space_group": "C2/m", "property": "band gap", "method": {"name": "HSE06, without phonons or spin–orbit coupling", "program": "our DFT code", "known_error": "In our tests HSE06 closed several narrow gaps, of up to 0.3 eV, and an optical one of 0.75 eV. A zero can also be false where the real crystal has a lower symmetry."}, "notes": ["The remaining notes are on the crystal's structure and ground state.", "Tb is calculated as trivalent, with its 4f electrons held in the core, so their moment and levels are left out. Its PAW file is pslibrary's, regenerated with an added f projector that was set by agreement with VASP."], "values": {"band_gap_eV": 0.0}, "structure": {"cell": {"a": 10.789, "b": 4.281, "c": 10.216, "beta": 118.58}, "sites": [["Tb", "4i", 0.0003, 0, 0.1726], ["Tb", "4i", 0.184, 0, 0.6113], ["Ru", "4i", 0.2712, 0, 0.1269], ["Ge", "4i", 0.3528, 0, 0.9347], ["Ge", "4i", 0.4897, 0, 0.6248]], "relaxed_in": "r²SCAN", "starting_structure": "a measured one from the Crystallography Open Database"}, "ground_state": {"method": "r²SCAN", "program": "our DFT code", "energy_above_hull_meV_per_atom": 10, "band_gap_eV": 0.0, "magnetic_order_without_4f_moments": "none"}, "run_times": {"this_property": ["Our DFT code, HSE06 single point with band energies (10 atoms, 100 k-points, bands at 10 k-points): 7.6 min on 16 vCPUs (AMD EPYC)."]}}